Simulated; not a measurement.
{"material": "amorphous SiO₂/largely crystalline HfO₂ with an oxide layer of 75% Ti and 25% Te", "family": "dipole layers between amorphous silica and largely crystalline hafnia", "design": {"dopant": "Ti", "codopant": "Te", "share": 25}, "added_cations_1e14_per_cm2": {"Te": 1.81, "Ti": 5.44}, "method": "Learned potentials made this structure. NEP89 quenched the two films, and PET-MAD relaxed them, and then, with every mass set to 25 u, melted the middle of the stack at 5000 K, held it at 3200 K for 4.5 ps, cooled it to 1400 K in 9 ps and then to 100 K, and relaxed it. r²SCAN at 500 eV (PAW, Γ point, dipole correction) then relaxed it for up to 12 steps, towards 0.12 eV/Å. Atoms tagged 0 stayed where the potentials put them, and those tagged 2 moved as one body. The undoped stacks' and crystalline oxides' values were calculated beforehand in the DFT code, with the same PAW files. A threshold shift is the vacuum step of a blank, which is the same stack with a layer of HfO₂, less this stack's.", "check_against_measurements": "This method missed its check: for six elements, differences between mean shifts were 0.32 V off, where 0.25 was allowed and predicting no change gives 0.44. That supports a large change's direction, and not its size. The other quantities are unchecked. No measured shift was compared for Te. Measured with Ti alone, in other stacks: about +0.25 V for 1 nm of its oxide (Maeng et al., Applied Physics Letters 96, 082905, 2010).", "limits": "There is no silicon channel, gate metal or fixed charge, and the layer was put at the interface by hand. The potentials have no explicit long-range electrostatics. PET-MAD's energies favour large dipoles more than r²SCAN's do, so it probably exaggerates differences between layers. The slab's free faces can set its gap. The melt's height is fixed by an assumed volume for each oxide, which the added thickness mostly repeats.", "note": "This is one small glass. Its step scatters from glass to glass by 0.6 to 1.2 V, depending on the layer, so only the mean of many is a prediction. A state's shares are as the DFT code divides it among the atoms, and another division would give other shares.", "zero_of_the_shifts": "The blank only adds HfO₂ to HfO₂, which should shift nothing, yet its vacuum step lies 0.26 ± 0.05 V from that of the stack with no layer, for an unknown cause. So the zero of these shifts is unsure by about that much, and those from the blank were mostly more negative than the measured ones.", "threshold_shift_of_all_cells_V": {"mean": -0.373, "standard_error": 0.063, "cells": 126, "mean_from_the_stack_with_no_layer": -0.104}, "r2SCAN": {"vacuum_step_hafnia_less_silica_eV": 0.026, "slab_gap_eV": 3.122, "highest_filled_state_shares": {"O": 0.95, "Si": 0.0, "Hf": 0.04, "Ti": 0.0, "Te": 0.0}, "lowest_empty_state_shares": {"O": 0.24, "Si": 0.0, "Hf": 0.03, "Ti": 0.73, "Te": 0.01}, "threshold_shift_V": -1.377, "largest_force_left_eV_per_angstrom": 0.055, "dopants": {"Te": {"effective_coordination_number": 2.99, "oxygen_bond_angstrom": 1.891, "share_of_its_oxygens_on_Si": 0.0, "share_of_its_oxygens_on_Hf": 0.83}, "Ti": {"effective_coordination_number": 3.83, "oxygen_bond_angstrom": 1.849, "share_of_its_oxygens_on_Si": 0.0, "share_of_its_oxygens_on_Hf": 0.86}}, "Si_O_Si_bridges": 48, "oxygens_on_one_Si": 0, "O_O_bonds": 0}, "structure_from_the_learned_potentials": {"cell_angstrom": [10.5, 10.5, 29.0], "elements": "O O O O Si O O Si O Si O Si O O O O O Si Si O O Si Si Si O Si O O O Si O O O Si Si O O O Si O Si O O Si O Si O O Si O O O O O Si O O O O O O Si O Si Si O O O Si O O Si O O Hf O O O O O Hf O Hf Hf O O O Hf Hf O Hf Hf O O Hf Hf O O O O O O O O O Hf O O Hf Hf O O O O O O O Hf O O O Hf Hf Hf O Hf Hf O O O Hf O O O Hf O O O Hf O Hf O Hf O O O O Ti Te O Ti Te O O O O O O Ti O Ti Ti Ti O O O O O", "tags": "111010101100111010101010011111110101000001110000000000011001110011110001112212122212112122222111111122121221212212112121112111222212211221112122111111111111111111111111", "positions_angstrom": [[4.145, 3.961, 11.202], [7.701, 8.39, 9.542], [9.794, 2.43, 11.972], [5.884, 2.443, 5.474], [0.681, 1.754, 11.47], [0.564, 1.267, 5.389], [7.184, 1.774, 11.943], [8.22, 1.629, 8.274], [8.634, 6.009, 9.424], [3.599, 5.349, 10.496], [4.979, 0.571, 7.24], [3.121, 4.092, 7.657], [6.491, 9.687, 11.603], [0.443, 9.404, 9.683], [0.909, 8.058, 11.903], [8.508, 2.124, 5.235], [9.062, 9.306, 11.593], [9.2, 8.319, 5.852], [1.393, 8.296, 8.959], [8.0, 7.351, 5.246], [5.748, 0.958, 9.806], [5.835, 0.018, 8.493], [7.666, 8.602, 11.154], [1.862, 1.843, 8.752], [3.276, 1.653, 5.606], [4.29, 7.819, 9.044], [8.464, 2.143, 9.762], [3.135, 4.939, 9.016], [10.08, 5.84, 11.592], [0.942, 6.598, 11.155], [7.985, 4.29, 11.352], [0.874, 6.869, 9.549], [7.012, 6.582, 7.522], [8.554, 5.786, 11.031], [3.934, 6.487, 6.144], [2.907, 8.53, 9.499], [9.583, 1.3, 7.471], [5.411, 6.386, 5.45], [4.66, 1.943, 6.424], [0.157, 7.94, 5.202], [6.974, 6.236, 5.921], [0.734, 0.208, 11.961], [3.174, 1.906, 9.744], [8.343, 2.698, 11.266], [1.915, 0.639, 7.66], [9.534, 1.0, 5.868], [1.792, 3.168, 7.789], [2.84, 7.321, 5.285], [8.152, 7.243, 8.483], [7.395, 0.229, 8.086], [2.162, 9.77, 5.399], [4.149, 7.168, 7.586], [7.429, 4.682, 5.603], [3.195, 5.057, 6.369], [1.643, 8.293, 5.782], [5.542, 9.488, 18.574], [4.592, 6.645, 10.188], [9.048, 9.944, 5.6], [7.467, 2.858, 7.516], [7.68, 7.032, 11.701], [4.588, 1.366, 11.974], [6.022, 0.772, 11.386], [4.41, 3.12, 7.513], [1.981, 0.748, 6.014], [3.548, 2.423, 11.252], [0.67, 1.822, 9.846], [5.349, 9.028, 8.88], [2.077, 2.437, 12.053], [7.337, 3.072, 5.908], [9.196, 7.953, 7.454], [1.437, 8.235, 7.379], [0.148, 9.364, 11.292], [6.042, 2.542, 15.165], [1.497, 7.527, 17.548], [2.197, 0.478, 23.37], [0.444, 6.876, 23.794], [7.543, 3.134, 20.209], [2.2, 9.724, 21.786], [2.236, 9.78, 18.851], [5.698, 9.732, 21.782], [9.196, 0.479, 23.368], [5.697, 7.205, 21.983], [0.287, 8.458, 16.194], [5.697, 0.481, 23.366], [7.284, 8.466, 20.14], [6.408, 5.393, 15.892], [5.697, 1.955, 21.976], [8.086, 5.732, 17.192], [7.448, 8.318, 22.266], [7.448, 4.436, 23.739], [5.697, 5.731, 23.371], [0.449, 3.064, 22.268], [3.948, 4.435, 23.742], [9.19, 4.342, 18.34], [5.979, 1.469, 16.903], [8.998, 2.258, 18.988], [4.329, 7.16, 17.42], [4.002, 7.765, 20.118], [1.147, 5.855, 19.737], [0.578, 4.473, 13.59], [0.447, 4.434, 23.739], [9.198, 7.2, 21.973], [10.343, 0.592, 19.4], [7.45, 6.878, 23.793], [6.721, 8.401, 14.707], [7.448, 3.068, 22.265], [2.197, 7.197, 21.98], [9.15, 7.199, 15.83], [3.946, 8.316, 22.27], [9.758, 5.404, 19.911], [7.448, 9.686, 23.741], [0.446, 9.684, 23.736], [0.669, 1.754, 14.712], [2.197, 1.947, 21.978], [4.948, 3.384, 17.292], [3.758, 8.478, 15.101], [3.945, 6.877, 23.798], [5.834, 3.603, 19.22], [9.198, 1.95, 21.978], [4.271, 0.448, 16.375], [4.013, 3.455, 20.146], [2.168, 3.929, 19.501], [3.947, 3.067, 22.268], [5.682, 7.48, 18.979], [6.418, 5.524, 18.753], [2.093, 7.879, 19.436], [2.197, 5.727, 23.371], [5.697, 4.483, 21.784], [3.946, 1.627, 23.794], [3.948, 9.685, 23.743], [2.598, 6.126, 16.493], [7.446, 1.628, 23.791], [9.195, 9.728, 21.783], [5.459, 1.485, 19.044], [9.131, 9.258, 19.509], [9.198, 4.477, 21.782], [0.447, 1.625, 23.797], [0.318, 8.365, 20.206], [5.392, 7.185, 15.691], [2.335, 5.817, 11.417], [9.197, 5.73, 23.365], [0.204, 3.343, 20.108], [0.448, 8.313, 22.265], [2.199, 4.476, 21.787], [8.935, 6.827, 18.802], [2.019, 2.174, 18.441], [1.147, 6.972, 15.09], [10.404, 5.487, 14.936], [3.168, 10.25, 15.079], [2.852, 4.976, 18.017], [1.653, 3.338, 14.555], [9.394, 1.288, 15.351], [6.904, 7.689, 17.156], [3.41, 3.218, 14.728], [7.39, 0.132, 16.287], [9.494, 9.168, 17.562], [4.045, 5.732, 15.142], [7.397, 2.628, 17.756], [5.053, 3.955, 15.586], [9.055, 4.656, 15.703], [7.865, 8.88, 15.959], [1.252, 0.62, 18.198], [6.11, 0.0, 19.866], [9.586, 9.866, 15.043], [1.255, 4.543, 15.947], [9.979, 1.504, 17.124], [7.868, 0.461, 19.492], [1.621, 10.091, 16.24]]}, "structure_after_r2SCAN": {"cell_angstrom": [10.5, 10.5, 29.0], "elements": "O O O O Si O O Si O Si O Si O O O O O Si Si O O Si Si Si O Si O O O Si O O O Si Si O O O Si O Si O O Si O Si O O Si O O O O O Si O O O O O O Si O Si Si O O O Si O O Si O O Hf O O O O O Hf O Hf Hf O O O Hf Hf O Hf Hf O O Hf Hf O O O O O O O O O Hf O O Hf Hf O O O O O O O Hf O O O Hf Hf Hf O Hf Hf O O O Hf O O O Hf O O O Hf O Hf O Hf O O O O Ti Te O Ti Te O O O O O O Ti O Ti Ti Ti O O O O O", "tags": "111010101100111010101010011111110101000001110000000000011001110011110001112212122212112122222111111122121221212212112121112111222212211221112122111111111111111111111111", "positions_angstrom": [[4.189, 3.941, 11.155], [7.703, 8.384, 9.546], [9.83, 2.424, 11.974], [5.884, 2.443, 5.474], [0.719, 1.747, 11.478], [0.564, 1.267, 5.389], [7.214, 1.763, 11.929], [8.22, 1.629, 8.274], [8.655, 6.012, 9.416], [3.636, 5.338, 10.482], [4.979, 0.571, 7.24], [3.121, 4.092, 7.657], [6.512, 9.674, 11.602], [0.457, 9.389, 9.678], [0.922, 8.037, 11.889], [8.508, 2.124, 5.235], [9.084, 9.308, 11.584], [9.2, 8.319, 5.852], [1.409, 8.282, 8.963], [8.0, 7.351, 5.246], [5.768, 0.952, 9.806], [5.835, 0.018, 8.493], [7.693, 8.591, 11.163], [1.862, 1.843, 8.752], [3.276, 1.653, 5.606], [4.306, 7.811, 9.046], [8.485, 2.142, 9.756], [3.138, 4.944, 9.007], [10.128, 5.795, 11.571], [0.979, 6.577, 11.146], [8.02, 4.279, 11.344], [0.899, 6.851, 9.539], [7.012, 6.582, 7.522], [8.594, 5.771, 11.027], [3.934, 6.487, 6.144], [2.923, 8.516, 9.505], [9.583, 1.3, 7.471], [5.411, 6.386, 5.45], [4.66, 1.943, 6.424], [0.157, 7.94, 5.202], [6.974, 6.236, 5.921], [0.766, 0.197, 11.952], [3.197, 1.893, 9.711], [8.378, 2.688, 11.269], [1.915, 0.639, 7.66], [9.534, 1.0, 5.868], [1.792, 3.168, 7.789], [2.84, 7.321, 5.285], [8.152, 7.243, 8.483], [7.395, 0.229, 8.086], [2.162, 9.77, 5.399], [4.149, 7.168, 7.586], [7.429, 4.682, 5.603], [3.195, 5.057, 6.369], [1.643, 8.293, 5.782], [5.86, 9.458, 18.532], [4.636, 6.628, 10.165], [9.048, 9.944, 5.6], [7.467, 2.858, 7.516], [7.729, 7.019, 11.694], [4.613, 1.349, 11.954], [6.052, 0.761, 11.386], [4.41, 3.12, 7.513], [1.981, 0.748, 6.014], [3.586, 2.407, 11.219], [0.685, 1.818, 9.85], [5.356, 9.025, 8.865], [2.128, 2.421, 12.017], [7.337, 3.072, 5.908], [9.196, 7.953, 7.454], [1.437, 8.235, 7.379], [0.171, 9.354, 11.291], [6.378, 2.492, 15.116], [1.846, 7.48, 17.553], [2.511, 0.411, 23.344], [0.758, 6.809, 23.768], [7.85, 3.086, 20.177], [2.514, 9.658, 21.76], [2.547, 9.738, 18.843], [6.012, 9.665, 21.756], [9.51, 0.412, 23.342], [6.011, 7.138, 21.957], [0.647, 8.424, 16.208], [6.011, 0.415, 23.34], [7.593, 8.411, 20.106], [6.751, 5.355, 15.849], [6.011, 1.888, 21.95], [8.413, 5.701, 17.189], [7.762, 8.252, 22.24], [7.762, 4.369, 23.713], [6.011, 5.664, 23.345], [0.763, 2.997, 22.242], [4.262, 4.368, 23.716], [9.491, 4.317, 18.339], [6.335, 1.434, 16.872], [9.324, 2.232, 18.976], [4.676, 7.127, 17.366], [4.33, 7.718, 20.083], [1.456, 5.806, 19.72], [0.905, 4.471, 13.581], [0.761, 4.367, 23.713], [9.512, 7.133, 21.947], [10.667, 0.554, 19.4], [7.764, 6.812, 23.767], [7.096, 8.342, 14.65], [7.762, 3.001, 22.239], [2.511, 7.13, 21.954], [9.501, 7.184, 15.812], [4.26, 8.25, 22.244], [10.071, 5.379, 19.906], [7.762, 9.619, 23.715], [0.76, 9.617, 23.71], [0.989, 1.728, 14.692], [2.511, 1.88, 21.952], [5.293, 3.362, 17.247], [4.138, 8.485, 15.059], [4.259, 6.81, 23.772], [6.133, 3.566, 19.206], [9.512, 1.883, 21.952], [4.598, 0.449, 16.352], [4.324, 3.393, 20.119], [2.482, 3.887, 19.486], [4.261, 3.001, 22.242], [6.001, 7.45, 18.943], [6.743, 5.487, 18.71], [2.406, 7.845, 19.442], [2.511, 5.661, 23.345], [6.011, 4.416, 21.758], [4.26, 1.56, 23.768], [4.262, 9.618, 23.717], [2.955, 6.093, 16.498], [7.76, 1.562, 23.765], [9.509, 9.661, 21.757], [5.797, 1.454, 18.993], [9.445, 9.214, 19.492], [9.512, 4.41, 21.756], [0.761, 1.558, 23.771], [0.625, 8.314, 20.184], [5.737, 7.146, 15.641], [2.384, 5.821, 11.402], [9.511, 5.663, 23.339], [0.51, 3.302, 20.078], [0.762, 8.246, 22.239], [2.513, 4.409, 21.76], [9.265, 6.8, 18.777], [2.333, 2.142, 18.411], [1.501, 6.946, 15.096], [10.747, 5.472, 14.943], [3.518, 10.237, 15.063], [3.2, 4.938, 18.019], [1.977, 3.322, 14.561], [9.733, 1.243, 15.345], [7.237, 7.661, 17.115], [3.734, 3.193, 14.65], [7.732, 0.083, 16.255], [9.856, 9.145, 17.555], [4.376, 5.707, 15.111], [7.75, 2.58, 17.71], [5.41, 3.922, 15.545], [9.389, 4.643, 15.698], [8.221, 8.829, 15.918], [1.563, 0.581, 18.195], [6.425, -0.035, 19.835], [9.941, 9.833, 15.028], [1.588, 4.502, 15.949], [10.315, 1.466, 17.106], [8.182, 0.414, 19.453], [1.989, 10.045, 16.213]]}, "run_times": ["melt and quench of 2 cells with the learned potential PET-MAD, 64 runs (168 atoms): 2,744 to 5,994 s each on 4 vCPUs (AMD EPYC, Intel Xeon).", "r²SCAN relaxation, 128 runs (168 atoms): 97 to 1,153 s each on 16 vCPUs (AMD EPYC, Intel Xeon).", "HSE06 single point, 4 runs (168 atoms): 422 to 689 s each on 16 vCPUs (AMD EPYC, Intel Xeon)."]}